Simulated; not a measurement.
{"material": "amorphous Al₀.₆Si₀.₄O₁.₇ on monolayer MoTe₂", "family": "amorphous insulators on monolayer channels", "design": {"channel": "MoTe2", "host": "Al", "guest": "Si", "share": 0.4, "nitrogen": 0}, "what": "one periodic stack of amorphous Al₀.₆Si₀.₄O₁.₇ and monolayer MoTe₂, with two interfaces", "formula": "Al36Mo12H8O106Si24Te24", "method": "A stack is periodic, with one perfect trigonal prismatic sheet of 12 formula units between the two faces of a film of the insulator. The film was melted and quenched alone by the learned potential PET-MAD, with every mass set to 25 u, and four hydrogens on each face, which extra anions balance (two H₂O in an oxide). Restraints kept it within 21 Å, the anions apart, and each hydrogen on an anion near its face. That potential, with D3's dispersion, laid the sheet on the film and set the stack's height. Then r²SCAN+rVV10 relaxed its atoms for up to about eight steps at Γ, and r²SCAN at one other k-point lined up the sheet and the film's middle by the potentials at their atoms. The insulator's edges are medians over 6 cells of the glass alone, which PET-MAD quenched and r²SCAN relaxed. They are from PBE0 with 1/ε∞ of exact exchange, in one snapshot of PET-MAD's zero-point and 300 K vibrations. The sheet is cut from the 2H crystal, as r²SCAN+rVV10 relaxes that. Its edges are the free sheet's in HSE06, each moved as spin–orbit coupling moves r²SCAN's. The code is our DFT code, but for the crystal, the spin–orbit shifts and the glass's ε∞, which are VASP's.", "check_against_measurements": {"summary": "This method failed its check, against 20 barriers for holes by photoemission on MoS₂ and WS₂ of one or more layers. A change of insulator was 1.31 eV off (root mean square), where 0.5 was allowed and predicting no change gives 1.28. The values were 1.0 eV off, and the worst, one each of TiO₂ and ZnO, 2.5 eV. Three changes of channel on silica were 0.95 eV off, against 0.57. Six conduction edges by internal photoemission were from 0.4 eV too low to 1.4 eV too high. These figures are from before hydrogen was tethered to the anions in the melt. The channel's gap, which the barrier for electrons subtracts, is unchecked, as are the density, the permittivity and the bonds.", "properties": {}}, "caveats": ["The barriers rest on the dipoles of the film's faces, which the potential and the assumed amount of hydrogen set, and the standard errors leave that out. The potential feels no long-range field, and nothing keeps a film unpolarised. So a stack's barriers are for the film's middle, between faces whose own can differ by 2 eV. An insulator that is grown on a sheet may meet it quite differently, and its screening of the sheet's gap isn't included.", "A stack has a gap if r²SCAN gives it over 0.3 eV at its one k-point. The others are averaged in, and the mean is unsound if they are the majority.", "By our own rule, a cell is partly crystallised if its cations' strongest Bragg peak is over half a perfect crystal's. Glassy ones have 0.15 to 0.4 of it, and some lie between.", "The hybrid's gaps of these glasses can miss those of real films by about 2 eV either way. Silica's is 9.9 eV against a measured 8.9 (Afanas'ev and Stesmans, 2000).", "The quick quench leaves defects in some films, such as molecules of water, or silicon with under four anions."], "this_stack": {"electron_barrier_ev": 2.093, "hole_barrier_ev": 4.676, "r2scan_gap_at_one_k_point_ev": 1.499}, "mean_of_all_stacks": {"electron_barrier_ev": 1.752, "hole_barrier_ev": 5.015, "percent_with_a_gap": 100.0}, "partly_crystallised": false, "strongest_bragg_peak_of_the_cations": 0.208, "closest_pair_across_without_hydrogen": {"atoms": "Te–O", "angstrom": 3.03}, "hydrogens_on_no_anion": 0, "oxygens_with_two_or_more_hydrogens": 1, "silicons_with_under_four_anions": 0, "quench_ps": 13.8, "structure_from_learned_potential": {"lattice_angstrom": [[12.271, 0.0, 0.0], [-6.135, 10.627, 0.0], [0.0, 0.0, 27.505]], "sites_fractional": [["Mo", 0.1763, 0.6619, 0.0635], ["Te", 0.8421, 0.3279, 0.9983], ["Te", 0.8408, 0.3277, 0.129], ["Mo", 0.3444, 0.9947, 0.0647], ["Te", 0.0087, 0.6617, 0.9983], ["Te", 0.009, 0.6607, 0.1288], ["Mo", 0.1755, 0.161, 0.0641], ["Te", 0.8422, 0.8293, 0.9982], ["Te", 0.8427, 0.828, 0.1281], ["Mo", 0.3411, 0.493, 0.0625], ["Te", 0.0079, 0.1631, 0.9998], ["Te", 0.0085, 0.1614, 0.1292], ["Mo", 0.5095, 0.8283, 0.0625], ["Te", 0.1742, 0.4945, 0.9981], ["Te", 0.177, 0.4952, 0.1288], ["Mo", 0.5083, 0.3278, 0.0633], ["Te", 0.1788, 0.9937, 0.0001], ["Te", 0.1756, 0.9944, 0.1292], ["Mo", 0.6753, 0.6616, 0.0627], ["Te", 0.341, 0.3259, 0.9978], ["Te", 0.3417, 0.328, 0.1288], ["Mo", 0.841, 0.9947, 0.0637], ["Te", 0.5089, 0.661, 0.9971], ["Te", 0.5059, 0.6589, 0.1267], ["Mo", 0.6752, 0.1614, 0.0632], ["Te", 0.3426, 0.8288, 0.998], ["Te", 0.3437, 0.827, 0.129], ["Mo", 0.8415, 0.4947, 0.0634], ["Te", 0.5084, 0.16, 0.9982], ["Te", 0.51, 0.1628, 0.1291], ["Mo", 0.009, 0.8278, 0.0637], ["Te", 0.6751, 0.4945, 0.9978], ["Te", 0.6746, 0.4954, 0.1285], ["Mo", 0.0086, 0.3295, 0.0644], ["Te", 0.676, 0.9946, 0.9973], ["Te", 0.6743, 0.9954, 0.1279], ["O", 0.8671, 0.9341, 0.3805], ["Al", 0.2506, 0.5405, 0.3546], ["O", 0.9664, 0.5673, 0.2611], ["O", 0.0284, 0.8465, 0.5277], ["O", 0.4823, 0.9805, 0.4004], ["O", 0.8671, 0.7354, 0.265], ["O", 0.2654, 0.4977, 0.624], ["O", 0.5947, 0.4031, 0.7765], ["Al", 0.2977, 0.3832, 0.6462], ["O", 0.6796, 0.1386, 0.477], ["O", 0.187, 0.2529, 0.7917], ["O", 0.983, 0.7395, 0.4344], ["O", 0.2016, 0.4765, 0.7626], ["O", 0.2836, 0.7023, 0.7245], ["Al", 0.7861, 0.466, 0.6681], ["O", 0.11, 0.2767, 0.473], ["O", 0.8109, 0.123, 0.8094], ["Si", 0.3141, 0.2095, 0.3663], ["O", 0.64, 0.9079, 0.5062], ["Si", 0.627, 0.589, 0.4922], ["Si", 0.4548, 0.828, 0.4082], ["Al", 0.0908, 0.1526, 0.2955], ["O", 0.8531, 0.6031, 0.7088], ["Si", 0.0072, 0.4311, 0.6269], ["Al", 0.274, 0.5824, 0.5717], ["Si", 0.5751, 0.119, 0.6007], ["O", 0.3489, 0.7214, 0.3713], ["O", 0.8197, 0.0184, 0.6504], ["O", 0.8905, 0.452, 0.6302], ["Al", 0.0959, 0.0986, 0.7736], ["O", 0.49, 0.9866, 0.5706], ["Al", 0.5648, 0.5212, 0.7868], ["Al", 0.8427, 0.1414, 0.6123], ["O", 0.8358, 0.1209, 0.5446], ["O", 0.4594, 0.4638, 0.2505], ["O", 0.3078, 0.2494, 0.4239], ["O", 0.344, 0.9345, 0.6937], ["O", 0.5614, 0.519, 0.5432], ["O", 0.987, 0.6305, 0.3456], ["O", 0.2859, 0.1376, 0.6664], ["O", 0.4011, 0.4834, 0.7753], ["O", 0.6034, 0.012, 0.8737], ["O", 0.3002, 0.4762, 0.5298], ["O", 0.2223, 0.6336, 0.2987], ["Al", 0.9837, 0.1599, 0.5088], ["O", 0.2364, 0.2662, 0.5989], ["Al", 0.7153, 0.7615, 0.8612], ["Al", 0.1642, 0.2793, 0.4106], ["O", 0.1414, 0.5405, 0.4872], ["O", 0.2372, 0.8469, 0.7826], ["O", 0.7167, 0.5429, 0.6387], ["O", 0.4194, 0.7859, 0.4639], ["Al", 0.3632, 0.7733, 0.3057], ["O", 0.6589, 0.8242, 0.9043], ["O", 0.3111, 0.4727, 0.3173], ["O", 0.5779, 0.8188, 0.3982], ["O", 0.6723, 0.8203, 0.2146], ["Al", 0.2078, 0.448, 0.477], ["O", 0.9913, 0.7616, 0.7804], ["O", 0.3444, 0.0988, 0.3622], ["O", 0.7037, 0.0893, 0.7258], ["O", 0.1995, 0.0408, 0.5777], ["O", 0.721, 0.8331, 0.307], ["Al", 0.5553, 0.1325, 0.4387], ["O", 0.4964, 0.1444, 0.6384], ["Si", 0.633, 0.7703, 0.7636], ["O", 0.9617, 0.5924, 0.5177], ["Al", 0.6968, 0.3177, 0.3401], ["O", 0.689, 0.1056, 0.6278], ["O", 0.406, 0.3252, 0.3318], ["Al", 0.4338, 0.8422, 0.5976], ["Al", 0.8829, 0.854, 0.3151], ["Si", 0.7835, 0.1976, 0.765], ["O", 0.0671, 0.45, 0.3432], ["O", 0.9147, 0.3566, 0.514], ["O", 0.4348, 0.7279, 0.5515], ["O", 0.0065, 0.5568, 0.7613], ["O", 0.5924, 0.4884, 0.4456], ["O", 0.7429, 0.8579, 0.8027], ["Al", 0.5516, 0.738, 0.6692], ["O", 0.6884, 0.0117, 0.2672], ["O", 0.5578, 0.6727, 0.4811], ["O", 0.955, 0.054, 0.7398], ["Si", 0.3481, 0.3809, 0.2895], ["O", 0.2482, 0.3371, 0.7035], ["Si", 0.6385, 0.8625, 0.2653], ["O", 0.3651, 0.9114, 0.3055], ["O", 0.9892, 0.0262, 0.8269], ["O", 0.697, 0.2537, 0.7857], ["O", 0.29, 0.7098, 0.6151], ["Si", 0.331, 0.1801, 0.4752], ["Al", 0.0661, 0.5762, 0.3093], ["O", 0.6513, 0.8505, 0.714], ["Al", 0.363, 0.6201, 0.7556], ["Al", 0.4345, 0.0359, 0.3426], ["O", 0.0172, 0.0555, 0.5325], ["O", 0.0907, 0.5118, 0.5758], ["Si", 0.02, 0.5045, 0.5216], ["O", 0.8278, 0.2757, 0.3314], ["O", 0.1967, 0.0555, 0.4821], ["O", 0.996, 0.2367, 0.3882], ["O", 0.6567, 0.2356, 0.5652], ["O", 0.2377, 0.4503, 0.4116], ["Si", 0.2488, 0.817, 0.7249], ["Al", 0.6733, 0.9925, 0.6771], ["O", 0.6224, 0.6167, 0.8368], ["O", 0.048, 0.0251, 0.9169], ["Al", 0.9359, 0.7117, 0.4967], ["Al", 0.7532, 0.2964, 0.5178], ["Al", 0.7096, 0.8832, 0.3652], ["Al", 0.7586, 0.6755, 0.6839], ["Al", 0.7119, 0.1106, 0.3147], ["O", 0.8025, 0.5151, 0.4045], ["Al", 0.3959, 0.0981, 0.6878], ["O", 0.1059, 0.7505, 0.7023], ["O", 0.7454, 0.0467, 0.3661], ["O", 0.7043, 0.381, 0.4859], ["O", 0.9721, 0.2884, 0.6181], ["Al", 0.3708, 0.3843, 0.5578], ["Al", 0.8592, 0.0191, 0.793], ["Al", 0.047, 0.4505, 0.7407], ["O", 0.5399, 0.8621, 0.6433], ["O", 0.0548, 0.0717, 0.6427], ["O", 0.6896, 0.3396, 0.7013], ["Si", 0.738, 0.0523, 0.4989], ["O", 0.9216, 0.3015, 0.7442], ["O", 0.8725, 0.8274, 0.6864], ["O", 0.8456, 0.7105, 0.35], ["O", 0.6459, 0.6506, 0.7398], ["Si", 0.9101, 0.6582, 0.3897], ["O", 0.1599, 0.0056, 0.7638], ["Al", 0.2651, 0.6129, 0.6675], ["Si", 0.9862, 0.6653, 0.7385], ["O", 0.4969, 0.7319, 0.7851], ["Si", 0.2588, 0.3751, 0.7593], ["O", 0.4948, 0.7802, 0.281], ["O", 0.8565, 0.0792, 0.4619], ["O", 0.1668, 0.186, 0.358], ["O", 0.8704, 0.811, 0.8784], ["Si", 0.1285, 0.8823, 0.7946], ["Al", 0.8544, 0.6025, 0.2981], ["O", 0.6376, 0.6874, 0.6377], ["O", 0.444, 0.4366, 0.6176], ["O", 0.4371, 0.1447, 0.4636], ["O", 0.0958, 0.4954, 0.6761], ["Si", 0.0003, 0.9344, 0.8686], ["Al", 0.8824, 0.0777, 0.3993], ["O", 0.7352, 0.4491, 0.3074], ["Si", 0.1936, 0.1226, 0.6235], ["O", 0.5928, 0.1524, 0.3233], ["O", 0.4723, 0.1744, 0.7407], ["O", 0.7755, 0.6691, 0.4969], ["Si", 0.9731, 0.2991, 0.3377], ["O", 0.3708, 0.2866, 0.5141], ["O", 0.1132, 0.9094, 0.8519], ["O", 0.2295, 0.2579, 0.2655], ["Si", 0.1073, 0.9941, 0.5311], ["Si", 0.5146, 0.7683, 0.501], ["O", 0.9949, 0.2244, 0.2955], ["Si", 0.6094, 0.2919, 0.7512], ["Al", 0.5991, 0.5484, 0.6067], ["O", 0.4082, 0.6187, 0.6927], ["O", 0.6289, 0.2884, 0.4012], ["Al", 0.9281, 0.9833, 0.6793], ["Si", 0.6786, 0.424, 0.4359], ["O", 0.0025, 0.9923, 0.2921], ["H", 0.9766, 0.5672, 0.2262], ["H", 0.8916, 0.7614, 0.2318], ["H", 0.6331, 0.7299, 0.2115], ["H", 0.4934, 0.4186, 0.2337], ["H", 0.6199, 0.8716, 0.8928], ["H", 0.1148, 0.1087, 0.9097], ["H", 0.6787, 0.0613, 0.8539], ["H", 0.5367, 0.0056, 0.8534]]}, "structure_after_r2scan": {"lattice_angstrom": [[12.271, 0.0, 0.0], [-6.135, 10.627, 0.0], [0.0, 0.0, 27.505]], "sites_fractional": [["Mo", 0.1992, 0.6505, 0.0691], ["Te", 0.8618, 0.3183, 0.0026], ["Te", 0.8589, 0.3177, 0.1352], ["Mo", 0.3595, 0.981, 0.0695], ["Te", 0.0286, 0.6502, 0.0044], ["Te", 0.0279, 0.6494, 0.1323], ["Mo", 0.1954, 0.1485, 0.0691], ["Te", 0.8615, 0.8184, 0.0027], ["Te", 0.8613, 0.8164, 0.133], ["Mo", 0.3543, 0.4776, 0.068], ["Te", 0.0271, 0.1551, 0.006], ["Te", 0.0266, 0.1506, 0.1339], ["Mo", 0.5288, 0.8214, 0.0675], ["Te", 0.1923, 0.4833, 0.0026], ["Te", 0.1954, 0.4844, 0.1358], ["Mo", 0.5277, 0.3195, 0.068], ["Te", 0.1969, 0.9832, 0.0036], ["Te", 0.1944, 0.9829, 0.1352], ["Mo", 0.6967, 0.6489, 0.0675], ["Te", 0.3585, 0.3143, 0.0023], ["Te", 0.3604, 0.3153, 0.1335], ["Mo", 0.8577, 0.9826, 0.0687], ["Te", 0.5255, 0.6486, 0.0031], ["Te", 0.5247, 0.6474, 0.1295], ["Mo", 0.6969, 0.1525, 0.0682], ["Te", 0.3613, 0.8178, 0.0024], ["Te", 0.3639, 0.8175, 0.1349], ["Mo", 0.8569, 0.4804, 0.0685], ["Te", 0.5269, 0.1496, 0.0036], ["Te", 0.5284, 0.1519, 0.1333], ["Mo", 0.0291, 0.8201, 0.0686], ["Te", 0.6943, 0.483, 0.0016], ["Te", 0.6932, 0.4838, 0.1341], ["Mo", 0.0275, 0.323, 0.0702], ["Te", 0.6958, 0.9863, 0.0017], ["Te", 0.6938, 0.987, 0.1333], ["O", 0.863, 0.9387, 0.3936], ["Al", 0.246, 0.5408, 0.3532], ["O", 0.9601, 0.5582, 0.2574], ["O", 0.0168, 0.8536, 0.523], ["O", 0.4757, 0.9804, 0.4], ["O", 0.8542, 0.7192, 0.2574], ["O", 0.2632, 0.503, 0.6223], ["O", 0.5914, 0.4063, 0.7725], ["Al", 0.2942, 0.3878, 0.645], ["O", 0.6708, 0.1423, 0.4781], ["O", 0.1829, 0.2588, 0.7909], ["O", 0.9807, 0.7373, 0.4297], ["O", 0.1987, 0.4822, 0.7611], ["O", 0.2822, 0.7085, 0.7223], ["Al", 0.7841, 0.4721, 0.6672], ["O", 0.1079, 0.2833, 0.4733], ["O", 0.8132, 0.1322, 0.8101], ["Si", 0.3067, 0.2076, 0.3657], ["O", 0.639, 0.9113, 0.5039], ["Si", 0.6234, 0.59, 0.4902], ["Si", 0.4501, 0.828, 0.4065], ["Al", 0.0814, 0.1456, 0.2953], ["O", 0.8509, 0.6089, 0.7075], ["Si", 0.0049, 0.4382, 0.6258], ["Al", 0.2736, 0.5883, 0.5701], ["Si", 0.5742, 0.1266, 0.6001], ["O", 0.3422, 0.7203, 0.3705], ["O", 0.8149, 0.0252, 0.6516], ["O", 0.8896, 0.4615, 0.6285], ["Al", 0.0921, 0.1034, 0.7742], ["O", 0.4959, 0.9938, 0.5691], ["Al", 0.5617, 0.5242, 0.7836], ["Al", 0.8361, 0.148, 0.6141], ["O", 0.8249, 0.1249, 0.5474], ["O", 0.4482, 0.4582, 0.2497], ["O", 0.3034, 0.2513, 0.4231], ["O", 0.3407, 0.939, 0.6899], ["O", 0.5609, 0.524, 0.5421], ["O", 0.9782, 0.6217, 0.3419], ["O", 0.2803, 0.1416, 0.665], ["O", 0.3982, 0.487, 0.7727], ["O", 0.6094, 0.0167, 0.8778], ["O", 0.3001, 0.4817, 0.5287], ["O", 0.2183, 0.6325, 0.2976], ["Al", 0.9786, 0.1742, 0.5107], ["O", 0.2321, 0.2707, 0.5975], ["Al", 0.7143, 0.7632, 0.8602], ["Al", 0.1595, 0.2816, 0.4102], ["O", 0.1438, 0.5484, 0.4873], ["O", 0.2359, 0.8542, 0.7793], ["O", 0.7116, 0.5462, 0.6383], ["O", 0.4171, 0.7868, 0.4625], ["Al", 0.3601, 0.7715, 0.3038], ["O", 0.6556, 0.8188, 0.9044], ["O", 0.2999, 0.4655, 0.3169], ["O", 0.5723, 0.8203, 0.3945], ["O", 0.6798, 0.8157, 0.2196], ["Al", 0.2075, 0.4537, 0.4758], ["O", 0.9907, 0.7688, 0.7776], ["O", 0.3376, 0.0972, 0.3613], ["O", 0.6988, 0.0907, 0.7279], ["O", 0.1868, 0.0412, 0.5771], ["O", 0.7229, 0.8349, 0.31], ["Al", 0.5479, 0.1319, 0.4381], ["O", 0.487, 0.1509, 0.6339], ["Si", 0.6303, 0.7736, 0.7638], ["O", 0.9638, 0.6008, 0.5152], ["Al", 0.6902, 0.3147, 0.3393], ["O", 0.6832, 0.1133, 0.6309], ["O", 0.3987, 0.3236, 0.3316], ["Al", 0.4341, 0.8485, 0.5965], ["Al", 0.8723, 0.8379, 0.3028], ["Si", 0.7819, 0.2025, 0.7654], ["O", 0.062, 0.4475, 0.341], ["O", 0.9157, 0.3623, 0.5127], ["O", 0.4357, 0.7331, 0.5505], ["O", 0.0048, 0.5623, 0.7596], ["O", 0.5833, 0.4846, 0.4452], ["O", 0.7398, 0.8632, 0.8024], ["Al", 0.5499, 0.7425, 0.6689], ["O", 0.6815, 0.0059, 0.2697], ["O", 0.5559, 0.6754, 0.4793], ["O", 0.9505, 0.0574, 0.7406], ["Si", 0.3386, 0.3756, 0.2886], ["O", 0.2423, 0.3413, 0.702], ["Si", 0.6356, 0.8577, 0.2676], ["O", 0.3646, 0.9107, 0.3042], ["O", 0.9879, 0.0306, 0.8278], ["O", 0.6955, 0.2602, 0.7847], ["O", 0.2891, 0.716, 0.6131], ["Si", 0.3265, 0.1839, 0.4746], ["Al", 0.0609, 0.5712, 0.3057], ["O", 0.648, 0.8542, 0.714], ["Al", 0.36, 0.6256, 0.754], ["Al", 0.4284, 0.0348, 0.3413], ["O", 0.0107, 0.0661, 0.5323], ["O", 0.0885, 0.5176, 0.5749], ["Si", 0.0204, 0.5117, 0.5204], ["O", 0.8225, 0.2745, 0.3316], ["O", 0.1901, 0.0626, 0.4819], ["O", 0.9932, 0.2404, 0.3888], ["O", 0.6607, 0.2437, 0.5655], ["O", 0.2335, 0.4531, 0.4107], ["Si", 0.2466, 0.8224, 0.722], ["Al", 0.6682, 0.9963, 0.6786], ["O", 0.6211, 0.6225, 0.8323], ["O", 0.0466, 0.0146, 0.919], ["Al", 0.9336, 0.7164, 0.4921], ["Al", 0.753, 0.3026, 0.5169], ["Al", 0.7159, 0.885, 0.3691], ["Al", 0.756, 0.6811, 0.6826], ["Al", 0.7068, 0.1081, 0.316], ["O", 0.7919, 0.5176, 0.4007], ["Al", 0.3913, 0.1024, 0.685], ["O", 0.1033, 0.754, 0.6997], ["O", 0.7442, 0.0485, 0.3673], ["O", 0.7103, 0.3914, 0.4846], ["O", 0.9676, 0.2948, 0.6167], ["Al", 0.3675, 0.3879, 0.5569], ["Al", 0.8568, 0.0241, 0.7945], ["Al", 0.0438, 0.4549, 0.7393], ["O", 0.5379, 0.8669, 0.6431], ["O", 0.0496, 0.0807, 0.6429], ["O", 0.6901, 0.342, 0.699], ["Si", 0.7311, 0.0582, 0.5007], ["O", 0.9181, 0.306, 0.7425], ["O", 0.8694, 0.8333, 0.6837], ["O", 0.8456, 0.7114, 0.3439], ["O", 0.6426, 0.6553, 0.7373], ["Si", 0.9051, 0.6574, 0.3849], ["O", 0.158, 0.0132, 0.7617], ["Al", 0.2634, 0.6183, 0.6656], ["Si", 0.9847, 0.6709, 0.7367], ["O", 0.4931, 0.7352, 0.784], ["Si", 0.2548, 0.3797, 0.7579], ["O", 0.491, 0.7721, 0.2816], ["O", 0.8536, 0.0992, 0.4646], ["O", 0.1593, 0.1835, 0.3582], ["O", 0.8696, 0.8104, 0.8749], ["Si", 0.1276, 0.8897, 0.7921], ["Al", 0.8471, 0.5913, 0.2926], ["O", 0.6343, 0.6926, 0.636], ["O", 0.4406, 0.4404, 0.6164], ["O", 0.4307, 0.1458, 0.463], ["O", 0.0939, 0.5009, 0.6748], ["Si", 0.9999, 0.9352, 0.8683], ["Al", 0.8777, 0.0833, 0.4033], ["O", 0.7271, 0.442, 0.3047], ["Si", 0.1867, 0.1269, 0.6225], ["O", 0.5875, 0.1504, 0.3239], ["O", 0.4722, 0.1764, 0.7374], ["O", 0.7722, 0.6683, 0.4919], ["Si", 0.9672, 0.2964, 0.3373], ["O", 0.3704, 0.2912, 0.5135], ["O", 0.1148, 0.9152, 0.8494], ["O", 0.2207, 0.25, 0.2658], ["Si", 0.097, 0.0006, 0.5297], ["Si", 0.5135, 0.7716, 0.4994], ["O", 0.9856, 0.217, 0.2962], ["Si", 0.6083, 0.2948, 0.7487], ["Al", 0.5958, 0.5529, 0.6055], ["O", 0.4054, 0.6233, 0.6912], ["O", 0.6246, 0.2884, 0.4014], ["Al", 0.9242, 0.9897, 0.6798], ["Si", 0.6741, 0.4255, 0.4347], ["O", 0.9936, 0.9848, 0.2914], ["H", 0.9766, 0.5676, 0.2225], ["H", 0.8573, 0.7332, 0.2224], ["H", 0.6174, 0.7359, 0.2053], ["H", 0.4466, 0.4146, 0.2202], ["H", 0.6232, 0.8737, 0.8955], ["H", 0.1237, 0.0937, 0.9157], ["H", 0.6821, 0.0682, 0.8572], ["H", 0.5391, 0.0063, 0.8587]]}, "definitions": "The barrier for holes is the channel's valence edge less the insulator's, and that for electrons is the insulator's conduction edge less the channel's. By our own rule, the glass's valence edge passes over one filled level for every 20 anions, which in oxides usually puts it 0.2 to 0.7 eV under the highest, and with nitrogen can put it further. Its conduction edge passes over up to as many empty levels that are spread over fewer than ten atoms.", "run_times": ["r²SCAN and HSE06 on the channel in our DFT code, 2 runs (3 to 12 atoms): 17 to 235 s each on 16 vCPUs (AMD EPYC, Intel Xeon).", "melt, quench and vibrations of the glass with PET-MAD, 6 runs (116 atoms): 2,317 to 2,415 s each on 4 vCPUs (AMD EPYC).", "r²SCAN relaxation of the glass in our DFT code, 6 runs (116 atoms): 118 to 211 s each on 16 vCPUs (AMD EPYC, Intel Xeon).", "levels of the glass in our DFT code, once with HSE06 and twice with dielectric-dependent PBE0, 6 runs (116 atoms): 167 to 314 s each on 16 vCPUs (AMD EPYC, Intel Xeon).", "melt and quench of the film with PET-MAD, 16 runs (174 atoms): 2,805 to 3,688 s each on 4 vCPUs (AMD EPYC).", "relaxation of the sheet on the film with PET-MAD and D3, 16 runs (210 atoms): 420 to 1,103 s each on 4 vCPUs (AMD EPYC, Intel Xeon).", "r²SCAN+rVV10 relaxation of the stack in our DFT code, 16 runs (210 atoms): 87 to 347 s each on 16 vCPUs (AMD EPYC, Intel Xeon)."]}